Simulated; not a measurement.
{"series": "TaCp(CO)3* (Cp is cyclopentadienyl, C5H5), on the clean faces of conductors", "what_changes": "the face", "about": "These values are gathered from the members' own records, and the series may have further members that aren't given here. A pair of members is compared in the methods that have both. The methods disagree on it if two put it in opposite orders, each by more than any stated margin, and it's otherwise too close to tell if one is within that margin. Signs are counted likewise. A percentage is null where the mean size is within the margin. Agreement between methods doesn't show that they're right.", "quantities": [{"quantity": "the energy of Ta(solid) + 8 CH4(g) + 3 H2O(g) → TaCp(CO)3* + 16.5 H2(g), in eV", "methods_and_checks": ["Plane-wave PAW DFT. rev-vdW-DF2 made the structures and vibrations, from starts that learned potentials proposed, and r²SCAN+rVV10, optB88-vdW and RPBE are single points on those structures. optB88-vdW is close kin to rev-vdW-DF2, so their agreement shows little, and RPBE has no dispersion, so it binds large fragments too weakly. A star marks what is adsorbed. Each fragment is alone in its cell on a clean face, where a film that grows is crowded and rough. Energies are electronic, with no zero-point energy unless they say so. Against 9 binding energies of H, O and small molecules on Ru, Rh and Ir, derived from measurements, the mean absolute error was 0.33 eV (29% of the mean size) in rev-vdW-DF2, 0.49 (43%) in r²SCAN+rVV10, 0.33 (29%) in optB88-vdW and 0.29 (25%) in RPBE. In rev-vdW-DF2, all of them were too strong. RPBE's error is mostly that of NH₃ and two alkanes, which it binds too weakly or not at all. In rev-vdW-DF2, 7 differences between them of over 0.2 eV (0.61 on average) were 25% off, and 100% had the right sign. So rev-vdW-DF2 missed our pass mark (0.2 eV and 25%, with differences under 50% off and 85% right in sign). Trends between faces are barely tested. No measured case had a halogen, a precursor or a large ligand, or was on Mo or a compound. In all 26 whole reactions that were checked against tabulated enthalpies (of metal halides, carbonyls and RuO₄), all four methods put the way from the gaseous precursor to the film too far uphill, by a mean 1.6 to 1.9 eV a molecule (47% to 57% of the mean size). Their spread doesn't show this error, and how it's shared among the steps is unknown."], "members": [{"member": "Al₃Ta(110)", "rev-vdW-DF2": 9.23, "r²SCAN+rVV10": 10.65, "optB88-vdW": 8.82, "RPBE": 11.76}, {"member": "TaSi₂(10-12)", "note": "It moves an atom of the slab by 1.25 Å, so it doesn't simply lie on the face as that was cut.", "rev-vdW-DF2": 8.76, "r²SCAN+rVV10": 10.1, "optB88-vdW": 8.43, "RPBE": 11.54}, {"member": "ε-TaN(10-11)", "note": "In DFT 1 of its 4 starts didn't stay whole, and the lowest of those became TaCp(CO)2* + CO*, so this minimum may be a high and short-lived one, whose energy is no guide to how strongly the face binds it.", "rev-vdW-DF2": 6.05, "r²SCAN+rVV10": 6.94, "optB88-vdW": 5.72, "RPBE": 9.63}], "agreement": {"margin": 0.05, "all methods but RPBE": {"on_each_member's_sign": {"agree": 3, "disagree": 0}, "on_each_pair's_order": {"agree": 3, "disagree": 0}}, "all methods": {"on_each_member's_sign": {"agree": 3, "disagree": 0}, "on_each_pair's_order": {"agree": 3, "disagree": 0}}, "r²SCAN+rVV10 against rev-vdW-DF2": {"on_each_member's_sign": {"agree": 3, "disagree": 0}, "on_each_pair's_order": {"agree": 3, "disagree": 0}, "mean_difference": 1.22, "mean_absolute_difference_as_percent_of_the_mean_size": 15.2, "mean_absolute_difference_in_changes_between_members_as_percent_of_their_mean_size": 16.7}, "optB88-vdW against rev-vdW-DF2": {"on_each_member's_sign": {"agree": 3, "disagree": 0}, "on_each_pair's_order": {"agree": 3, "disagree": 0}, "mean_difference": -0.357, "mean_absolute_difference_as_percent_of_the_mean_size": 4.5, "mean_absolute_difference_in_changes_between_members_as_percent_of_their_mean_size": 2.5}, "RPBE against rev-vdW-DF2": {"on_each_member's_sign": {"agree": 3, "disagree": 0}, "on_each_pair's_order": {"agree": 3, "disagree": 0}, "mean_difference": 2.96, "mean_absolute_difference_as_percent_of_the_mean_size": 37.0, "mean_absolute_difference_in_changes_between_members_as_percent_of_their_mean_size": 33.0}}}]}